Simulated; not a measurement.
{"formula": "Lu2Si2O7", "space_group": "P2_1/c", "property": "large polarons", "method": {"name": "r²SCAN, by Fröhlich's model and Feynman's solution of it, from the band masses, the Born charges and the vibrations at Γ", "program": "dft", "known_error": "In our tests on six simple semiconductors and halides, the electrons' coupling lay within 20% of the value that follows from measurements in five (listed by Devreese, arXiv:cond-mat/0004497) and was half of it in CuCl (whose measured phonon we took from memory), and holes, edges of d or f bands and compounds of Pb, Bi or Po weren't tested."}, "notes": ["r²SCAN puts lutetium's filled 4f level too high, which may make the holes too heavy. In our tests on 66 wide-gap oxides of Lu, their conductivity mass in r²SCAN was typically 1.5 times that on HSE06's bands, and in 20 it was over twice that.", "Masses are in electron masses, at the polar phonons' energy from each band edge, and α is the Fröhlich coupling. The model leaves out short-range forces, which can trap a carrier whatever its α.", "Here k is in the reciprocal vectors of the cell that is given.", "The remaining notes are on the crystal's structure and ground state.", "The gap in r²SCAN is typically 20 to 30% too narrow, by our tests."], "structure": {"cell": {"a": 4.703, "b": 10.629, "c": 5.492, "beta": 96.25}, "sites": [["Lu", "4e", 0.3912, 0.1512, 0.5925], ["Si", "4e", 0.1396, 0.613, 0.3534], ["O", "2a", 0, 0, 0], ["O", "4e", 0.1198, 0.2045, 0.2567], ["O", "4e", 0.2958, 0.5504, 0.1301], ["O", "4e", 0.3779, 0.684, 0.5412]], "relaxed_in": "r²SCAN", "starting_structure": "a calculated one from the Open Quantum Materials Database"}, "values": {"electron_frohlich_coupling": 2.11, "electron_polaron_binding_meV": 148, "electron_polaron_mass_m_e": 0.71, "hole_frohlich_coupling": null, "hole_polaron_binding_meV": null, "hole_polaron_mass_m_e": null, "mean_longitudinal_polar_phonon_meV": 68}, "ground_state": {"method": "r²SCAN", "program": "dft", "energy_above_hull_meV_per_atom": 0, "magnetic_order": "none"}, "notes_on_the_results": {"notes": ["ε∞ is 3.13 and ε₀ is 8.97, and 1/ε∞ − 1/ε₀, as a mean over directions, is 0.207. The longitudinal polar modes that screen most lie between 31 and 140 meV. One mean stands for them only roughly.", "Electrons, at Γ: the conductivity mass is 0.47, and α uses ⟨√m⟩² = 0.47. Summed over the polar modes, α is 2.11, and with a mean phonon of 68 meV the length √(ħ/2mω) is 10.9 Å. The polaron is bound by 148 meV, and its mass is 0.71.", "Holes, at Γ: the conductivity mass is 2.2, and α uses ⟨√m⟩² = 2.7. Summed over the polar modes, α is 4.99, and with a mean phonon of 69 meV the length √(ħ/2mω) is 4.5 Å. The polaron is bound by 370 meV, and its mass is 25. With the band's anisotropy, the coupling is taken to add to the polaron's mass as α = 6.70 would in a round band. By direction and band, the masses run from about 0.92 to 6.1 or more, so one mass stands for them only roughly. The polaron's mass is unsure, since at so strong a coupling it rises steeply with any error in α, and the carrier may trap itself. None of these numbers for the holes counts as a value, since in r²SCAN another valley at the zone-boundary point k = (0.5, 0, 0), or a flat stretch of the band, lies within 0.05 eV of their edge, and the model leaves that out."]}, "run_times": {"this_property": ["r²SCAN DFPT Γ-point phonons, permittivity and Born charges with their ground state (22 atoms, 40 k-points, further k-points of its own for the field's response): 1.9 min on 16 vCPUs (Intel Xeon).", "r²SCAN single point with band energies, 4 runs (22 atoms, 40 k-points): from 11 s (bands at 32 k-points) to 25 s (bands at 105 k-points) on 16 vCPUs (Intel Xeon), summing to 69 s.", "Together these used 49 vCPU-minutes."]}}